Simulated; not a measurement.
{"formula": "La2Au4InSn3", "space_group": "P-4m2", "property": "Mössbauer parameters", "of": {"nucleus": "119Sn"}, "method": {"name": "r²SCAN", "program": "dft", "known_error": "In our tests its isomer shifts missed 27 measured ones by 0.12 mm/s on average, and its splittings were typically a quarter off, and too large for tin(II)."}, "notes": ["The parameters are for atoms at rest. Velocities are for the γ ray of 23.87 keV. The splitting has the sign of eQVzz, for the excited level's tabulated quadrupole moment Q of −132 mb (Stone, IAEA, INDC(NDS)-0833, 2021). A site's number counts its element's sites in the structure's order.", "The isomer shift is against CaSnO₃ or SnO₂, from the density at the nucleus by a straight line that is fitted to the measured shifts of 27 sites. How well it ranks similar crystals hasn't been tested.", "Spin–orbit coupling is left out, which can move the gradients at and beside Au, In and Sn. In our tests it moved some heavy elements' by next to nothing, and Bi's in Bi₂Se₃ by over half."], "values": {"sites": {"Sn1": {"isomer_shift_mm_per_s": 1.91, "quadrupole_splitting_mm_per_s": 0.83, "Vzz_1e21_V_per_m2": -10.0, "asymmetry": 0, "Vzz_axis": "along c"}, "Sn2": {"isomer_shift_mm_per_s": 1.7, "quadrupole_splitting_mm_per_s": -0.17, "Vzz_1e21_V_per_m2": 1.93, "asymmetry": 0.53, "Vzz_axis": "along c (towards a neighbouring Au)"}}, "mean_isomer_shift_mm_per_s": 1.77}, "structure": {"cell": {"a": 4.636, "c": 11.303}, "sites": [["La", "2g", 0, 0.5, 0.2355], ["Au", "1a", 0, 0, 0], ["Au", "1b", 0.5, 0.5, 0], ["Au", "2g", 0, 0.5, 0.6356], ["In", "1c", 0.5, 0.5, 0.5], ["Sn", "1d", 0, 0, 0.5], ["Sn", "2g", 0, 0.5, 0.8691]], "relaxed_in": "r²SCAN", "starting_structure": "a calculated one from the Alexandria database"}, "ground_state": {"method": "r²SCAN", "program": "dft", "energy_above_hull_meV_per_atom": 0, "magnetic_order": "none"}, "notes_on_the_results": {"notes": ["At Sn2, a coarser mesh of k-points changes the quadrupole splitting by 0.01 mm/s.", "By Löwdin's projections, Sn1's valence shell holds 1.46 s and 2.89 p electrons, of which the p orbital along the axis of Vzz holds 1.09 electrons, and the two across it 0.90 each on average; Sn2's valence shell holds 1.47 s and 3.15 p electrons, of which the p orbital along the axis of Vzz holds 1.03 electrons, and the two across it 1.06 each on average. These counts move charge from anions to cations, so they compare only between sites with like neighbours, and to about 0.03 electron. In our tests an imbalance of under 0.2 electron followed the gradient poorly. In a few test crystals an s electron was worth about +3.6 mm/s of shift, and a p electron −0.4."]}, "run_times": {"this_property": ["r²SCAN single point with electric field gradients, 2 runs (10 atoms): 17 s (768 k-points) and 35 s (1,620 k-points) on 16 vCPUs (AMD EPYC).", "r²SCAN single point (10 atoms, 384 k-points): 52 s on 4 vCPUs (AMD EPYC).", "Together these used 17 vCPU-minutes."]}}